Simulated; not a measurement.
{"series": "Knocking Ga, kicked with any ligands of its own, off amorphous InGaZnO₄, along the normal", "what_changes": "the face and its ending, and with them the slab", "about": "These values are gathered from the members' own records, and the series may have further members that aren't given here. A pair of members is compared in the methods that have both. The methods disagree on it if two put it in opposite orders, each by more than any stated margin, and it's otherwise too close to tell if one is within that margin. Signs are counted likewise. A percentage is null where the mean size is within the margin. Agreement between methods doesn't show that they're right.", "quantities": [{"quantity": "the least kick that takes it off, in eV", "methods_and_checks": ["Molecular dynamics in r²SCAN in VASP, on few k-points, with each threshold found to within 3%. Where surfaces are compared, each has one site, chosen for its few bonds to the host, and beside a foreign atom if any is. It needn't be the easiest site. A group's atoms all get the same velocity, and the threshold for a recoil of just one of them could be quite different. A sample was searched again in other functionals. Three thresholds in r²SCAN were checked against electron-beam damage. A threshold's largest part is the energy to free an atom, which was checked by 24 elements' cohesive energies, without zero-point or spin–orbit terms. In r²SCAN those are a mean of 0.36 eV (6%) off, and the differences between elements 0.51 eV (25%), of which 94% have the right sign. The three thresholds meet the marks that were set beforehand, and those differences miss theirs, of 20%. Neither check has a surface of this sort, so it's unchecked."], "members": [{"member": "a rearranged form of amorphous InGaZnO₄ with OH: Ga(OH) from atom 85, with 3 bonds to O", "note": "GaO(OH) leaves. Its own record lists doubts.", "r²SCAN": 16.2}, {"member": "bare amorphous InGaZnO₄: Ga from atom 80, with 4 bonds to O", "note": "It probably has to squeeze past another atom.", "r²SCAN": 14.7, "PBEsol": 14.6, "RPBE": 12.6}]}, {"quantity": "the frozen removal energy, in eV", "methods_and_checks": ["In VASP, on few k-points. The energy to take the kicked atoms far away with every atom frozen, theirs and the slab's, as single points on the r²SCAN structure. The slab and the free atoms are each neutral, and each the lowest that a few starting spins led to. The other methods start from r²SCAN's electronic states, and only rVV10 has long-range dispersion. Nothing relaxes, so it's more than a desorption energy. It can't be measured."], "members": [{"member": "a rearranged form of amorphous InGaZnO₄ with OH: Ga(OH) from atom 85, with 3 bonds to O", "note": "Its own record lists doubts.", "r²SCAN": 8.78, "r²SCAN+rVV10": 9.08, "PBEsol": 8.54, "RPBE": 7.11, "HSE06": 8.88}, {"member": "bare amorphous InGaZnO₄: Ga from atom 80, with 4 bonds to O", "r²SCAN": 11.96, "r²SCAN+rVV10": 12.16, "PBEsol": 12.07, "RPBE": 10.29, "HSE06": 12.18}], "agreement": {"margin": 0.1, "all methods": {"on_each_member's_sign": {"agree": 2, "disagree": 0}, "on_each_pair's_order": {"agree": 1, "disagree": 0}}, "r²SCAN+rVV10 against r²SCAN": {"on_each_member's_sign": {"agree": 2, "disagree": 0}, "on_each_pair's_order": {"agree": 1, "disagree": 0}, "mean_difference": 0.25, "mean_absolute_difference_as_percent_of_the_mean_size": 2.4, "mean_absolute_difference_in_changes_between_members_as_percent_of_their_mean_size": 3.1}, "PBEsol against r²SCAN": {"on_each_member's_sign": {"agree": 2, "disagree": 0}, "on_each_pair's_order": {"agree": 1, "disagree": 0}, "mean_difference": -0.065, "mean_absolute_difference_as_percent_of_the_mean_size": 1.7, "mean_absolute_difference_in_changes_between_members_as_percent_of_their_mean_size": 11.0}, "RPBE against r²SCAN": {"on_each_member's_sign": {"agree": 2, "disagree": 0}, "on_each_pair's_order": {"agree": 1, "disagree": 0}, "mean_difference": -1.67, "mean_absolute_difference_as_percent_of_the_mean_size": 16.1, "mean_absolute_difference_in_changes_between_members_as_percent_of_their_mean_size": 0.0}, "HSE06 against r²SCAN": {"on_each_member's_sign": {"agree": 2, "disagree": 0}, "on_each_pair's_order": {"agree": 1, "disagree": 0}, "mean_difference": 0.16, "mean_absolute_difference_as_percent_of_the_mean_size": 1.5, "mean_absolute_difference_in_changes_between_members_as_percent_of_their_mean_size": 3.8}}}]}